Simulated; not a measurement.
{"formula": "Ba2Au2Zn3", "space_group": "C2/m", "property": "optical response and colour of a metal", "method": {"name": "r²SCAN", "program": "dft", "known_error": "In our tests on 21 metals, its reflectance near 633 nm missed the measured one by 4 percentage points in the median, but by 19 to 28 in copper, TiN and AuAl₂, and in an earlier test by 38 in VN."}, "notes": ["The spectrum is that of independent particles, without local fields or spin–orbit coupling. The free electrons' damping isn't calculated, but taken as 0.1 eV. The transitions between bands are smeared by 0.1 eV, and their lifetimes, which would smooth peaks and dips, are left out.", "A reflectance is a flat surface's at normal incidence, and the colour is that of its mirror reflection in daylight. They and ε are means over polarisations. The film is free-standing and has that mean ε, and the sunlight is AM1.5G. The sphere is far smaller than the wavelength, and a value for a range is a mean over photon energy.", "r²SCAN puts the filled d bands of Au too high, so any transitions from them begin too low, in a true metal by some tenths of an eV.", "The lowest plasmon is taken as the first energy at which ε₁ rises through zero with an ε₂ under 2, or under 5 if that zero is sharp. The strongest peak of energy loss can lie far higher. Over 8 eV ε₁ often grazes zero, so the plasmon can be many eV wide, and another zero could have counted. Its energy hasn't been tested against measurement."], "values": {"unscreened_plasma_energy_of_free_electrons_eV": 3.76, "least_unscreened_plasma_energy_over_polarisations_eV": 3.0, "polarisation_of_plasmon_and_onset": "in the direction in which the crystal conducts best", "lowest_plasmon_eV": 8.36, "interband_onset_eV": null, "reflectance_percent": {"450 nm": 57, "550 nm": 57, "633 nm": 60, "650 nm": 60}, "permittivity_at_633_nm": {"ε1": -7.7, "ε2": 17}, "interband_ε2": {"0.5 eV": 53, "0.75 eV": 45, "1 eV": 37, "1.25 eV": 28, "1.5 eV": 25, "2 eV": 16, "3 eV": 7.2, "5 eV": 4.3}, "plasmonic_quality_−ε1/ε2_at_633_nm": 0.45, "colour_CIELAB": {"L*": 81, "a*": 2, "b*": 1, "C*": 2}, "sunlight_absorbed_by_an_opaque_piece_percent": 38, "daylight_through_a_10_nm_film_percent": 29, "width_of_hyperbolic_range_eV": 0.0, "absorption_of_a_small_sphere_in_water_um2_per_um3": {"400 to 700 nm": 20, "700 to 1350 nm": 5.7}, "mean_interband_ε2_from_800_to_2500_nm": 36}, "structure": {"cell": {"a": 11.984, "b": 4.246, "c": 7.914, "beta": 119.85}, "sites": [["Ba", "4i", 0.3702, 0, 0.2443], ["Au", "4i", 0.3631, 0, 0.7936], ["Zn", "2a", 0, 0, 0], ["Zn", "4i", 0.1565, 0, 0.4259]], "relaxed_in": "r²SCAN", "starting_structure": "a calculated one from the Alexandria database"}, "ground_state": {"method": "r²SCAN", "program": "dft", "energy_above_hull_meV_per_atom": 84, "magnetic_order": "none"}, "notes_on_the_results": {"notes": ["The free electrons' plasma energy is 3.76 eV (4.5 along b, 3.6 at 41° from c and 3.0 at 11° from a). The plasmon is given for light polarised in the direction in which the crystal conducts best. With the transitions between bands, the lowest plasmon lies at 8.36 eV, where that polarisation's ε₁ rises through zero and ε₂, with the free electrons' part, is 1.4.", "Up to 8 eV, the mean ε₂ of the transitions between bands has a local peak of 4.4 at 5.2 eV. For light polarised in the direction in which the crystal conducts best, the ε₂ of the transitions between bands is already over 1 at 0.3 eV, the lowest energy that is looked at, so no onset is given. A clear window, in which it stays under 1 just above the plasmon, is looked for only where the plasmon lies under 5 eV.", "At 633 nm, by axis, ε is −13 + 18i along b, −7.6 + 23i at 42° from c and −2.0 + 10i at 12° from a. Depending on the polarisation, the reflectance runs from 47 to 69%, a contrast of 22 points.", "Between 0.5 and 5 eV, a small sphere of it in water absorbs with its most prominent peak at 4.20 eV, where its cross-section for each volume is 106 μm² per μm³ and ε is −2.4 + 3.0i for the polarisation that absorbs most. The sphere's plasmon needs ε₁ near −3.5 and a small ε₂.", "From 4.20 eV to 6.28 eV, ε₁ is negative for one polarisation and positive for another, and that is the widest of several such stretches. But to count as hyperbolic it has to be larger in size than ε₂ in both, and no such range is 0.05 eV wide. Within that stretch it comes nearest at 5.00 eV, where ε is −2.2 + 4.3i at 45° from c and 1.9 + 4.8i at 15° from a."]}, "run_times": {"this_property": ["r²SCAN single point with independent-particle optics (7 atoms, 384 k-points, 96-point k-mesh for the optics, 107 bands, k·p interpolation between the k-points): 2.9 min on 4 vCPUs (Intel Xeon)."]}}